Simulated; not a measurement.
{"formula": "In2Se3", "space_group": "P6_1", "property": "Seebeck coefficient against doping and temperature", "of": {"carriers": "electrons"}, "method": {"name": "Boltzmann equation at a constant relaxation time, on r²SCAN's bands with spin–orbit coupling and without rVV10", "program": "The DFT code and BoltzTraP2 26.3.1", "known_error": "In our only tests with gaps over 1 eV in r²SCAN, on three oxides and TiCoSb, whose gaps reach 2.2 eV, it fell short of all 14 measured coefficients, typically by a third. Our checks add no k-points between the lines that a note describes, so a value can occasionally be off by several times what they show, above all where many bands cross near an edge, as in a supercell."}, "notes": ["Each mass is that of one parabolic band with as many electrons and the same conductivity or Seebeck coefficient.", "The values without an axis are for grains of all orientations side by side.", "While one sign of carrier conducts, the coefficient depends on how the relaxation time changes with energy, and not on its length. The second set of values has scattering in proportion to the density of states, which in doped crystals missed measurements by more, nearly always falling short, and sometimes had the wrong sign.", "Doping only moves the Fermi level in the static crystal's bands, which is crude at 10²¹ per cm³. Phonon drag and polarons are left out, and whether the crystal can be so doped or so heated isn't calculated.", "The remaining notes are on the crystal's structure and ground state.", "The gap in r²SCAN+rVV10 is typically 20 to 30% too narrow, by our tests."], "caution": "Some of these results are doubtful; see the notes after them.", "structure": {"cell": {"a": 7.192, "c": 19.346}, "sites": [["In", "6a", 0.0096, 0.3109, 0], ["In", "6a", 0.0167, 0.6717, 0.1389], ["Se", "6a", 0.0305, 0.6643, 0.3514], ["Se", "6a", 0.0418, 0.6946, 0.0029], ["Se", "6a", 0.0748, 0.346, 0.1462]], "relaxed_in": "r²SCAN+rVV10", "starting_structure": "a measured one from the Crystallography Open Database"}, "values": {"net_doping_per_cm3": [1e+18, 1e+19, 1e+20, 1e+21], "seebeck_coefficient_microvolt_per_K": {"300 K": [-258, -96, -25, null], "600 K": [-349, -167, -54, null], "900 K": [-408, -220, -92, null]}, "seebeck_coefficient_with_scattering_by_density_of_states_microvolt_per_K": {"300 K": [-210, null, -5, null], "600 K": [-294, -116, -9, null], "900 K": [-346, -158, -20, null]}, "seebeck_coefficient_by_axis_microvolt_per_K": {"a": {"300 K": [-258, -96, -27, null], "600 K": [-349, -167, -58, null], "900 K": [-409, -222, -99, null]}, "c": {"300 K": [-258, null, null, null], "600 K": [-349, -167, null, null], "900 K": [-405, -216, null, null]}}, "conductivity_over_relaxation_time_1e18_per_ohm_m_s": {"300 K": [0.17, 1.6, 12, null], "600 K": [0.16, 1.5, 11, null], "900 K": [0.14, 1.4, 10, null]}, "conductivity_over_relaxation_time_by_axis_1e18_per_ohm_m_s": {"a": {"300 K": [0.18, 1.7, 12, null], "600 K": [0.17, 1.6, 12, null], "900 K": [0.15, 1.5, 11, null]}, "c": {"300 K": [0.15, 1.4, null, null], "600 K": [0.14, 1.3, null, null], "900 K": [0.12, 1.2, null, null]}}, "undoped_seebeck_coefficient_microvolt_per_K": {"900 K": -766}, "undoped_seebeck_coefficient_with_scattering_by_density_of_states_microvolt_per_K": {"900 K": -802}, "undoped_seebeck_coefficient_by_axis_microvolt_per_K": {"a": {"900 K": -764}, "c": {"900 K": -770}}, "undoped_conductivity_over_relaxation_time_1e18_per_ohm_m_s": {"900 K": 0.00072}, "undoped_conductivity_over_relaxation_time_by_axis_1e18_per_ohm_m_s": {"a": {"900 K": 0.00077}, "c": {"900 K": 0.00063}}, "undoped_carriers_of_each_sign_per_cm3": {"900 K": 4800000000000000.0}, "fermi_level_above_the_conduction_band_bottom_eV": {"300 K": [-0.01, 0.1, 0.4, null], "600 K": [-0.08, 0.07, 0.38, null], "900 K": [-0.17, 0.03, 0.34, null]}, "conductivity_mass_in_electron_masses": {"300 K": [0.16, 0.18, 0.24, null], "600 K": [0.18, 0.19, 0.25, null], "900 K": [0.2, 0.21, 0.28, null]}, "seebeck_mass_in_electron_masses": {"300 K": [0.16, 0.16, 0.18, null], "600 K": [0.16, 0.17, 0.2, null], "900 K": [0.17, 0.18, 0.23, null]}, "highest_power_factor_over_relaxation_time_1e10_W_per_m_K2_s": {"300 K": 1.6, "600 K": null, "900 K": 12}, "doping_at_that_power_factor_per_cm3": {"300 K": 5e+18, "600 K": null, "900 K": 3e+20}, "seebeck_coefficient_at_that_power_factor_microvolt_per_K": {"300 K": -135, "600 K": null, "900 K": -83}, "with_a_coefficient_of_at_least_100_microvolt_per_K": {"highest_power_factor_over_relaxation_time_1e10_W_per_m_K2_s": {"900 K": 8.2}, "doping_at_that_power_factor_per_cm3": {"900 K": 7e+19}, "seebeck_coefficient_at_that_power_factor_microvolt_per_K": {"900 K": -101}}, "gap_of_these_bands_eV": 1.47}, "ground_state": {"method": "r²SCAN+rVV10", "program": "dft", "energy_above_hull_meV_per_atom": 0, "magnetic_order": "none"}, "notes_on_the_results": {"notes": ["The bands have a gap of 1.47 eV, against a gap of 1.55 eV without spin–orbit coupling.", "The sums count the calculated bands' states within 1.2 eV of the band edges, with BoltzTraP2's limit on the Fermi function's argument (fd._FD_XMAX) set to 60. For the second set, our script finds the mean squared velocity at each energy in bins of 0.005 meV, on up to eight randomly shifted k-meshes.", "BoltzTraP2 interpolated the bands from 108 k-points that symmetry leaves distinct, and misses further points near the edges by about 2 meV. The crystal's lattice planes lie up to 19.3 Å apart, so each k-point near a band edge was put on a line of 16 across the zone, at right angles to those planes. As a check, the sums were repeated with lines of half as many, and with a Fourier series that is smoother from one line to the next, each time with other random shifts. That changes the given tables of Seebeck coefficients and conductivities by 5% or less, with a coefficient's size taken as at least 86 μV/K and at most 500. Any that it changes by over 5%, or doesn't give, is null, as is an axis's coefficient wherever its conductivity is. So is any mass or power factor that rests on one, or itself changes by over 10%, or whose best doping isn't settled.", "The undoped values hang on the gap, and the coefficient above all on the assumption that electrons and holes have the same relaxation time. At 900 K they hold only for a perfect crystal, since a real one's defects can outnumber so few carriers. At 300 and 600 K so few carriers cross the gap that they aren't given.", "A Seebeck coefficient is also null where the Fermi level would lie over 0.5 eV beyond the gap, which wasn't calculated.", "The highest power factor is sought among the dopings of 10¹⁷ to 10²¹ per cm³ that give the coefficient the carriers' own sign, and leave the Fermi level within 0.5 eV of the gap. At 900 K it is still rising at one of those limits. At 900 K its coefficient is under 100 μV/K in size, so the carriers' own conduction of heat would leave a poor thermoelectric."]}, "run_times": {"this_property": ["r²SCAN single point (30 atoms, 32 k-points): 40 s on 4 vCPUs (AMD EPYC).", "r²SCAN single point (30 atoms, 54 k-points): 18 s on 16 vCPUs (AMD EPYC).", "r²SCAN single point with band energies, 2 runs (30 atoms, 32 k-points): 18 s (bands at 3 k-points) and 28 s (bands at 30 k-points) on 16 vCPUs (AMD EPYC).", "r²SCAN+SOC single point with band energies, 3 runs (30 atoms, 32 k-points): from 54 s (bands at 7 k-points) to 3.9 min (bands at 41 k-points) on 16 vCPUs (AMD EPYC), summing to 6.7 min.", "r²SCAN+SOC single point with band energies (30 atoms, 32 k-points, bands at 82 k-points): 7.1 min on 16 vCPUs (Intel Xeon).", "BoltzTraP2, band interpolation and Boltzmann transport, 3 runs (30 atoms, 48 bands): from 13 s (60 irreducible k-points) to 47 s (108 irreducible k-points) on 4 vCPUs (AMD EPYC), summing to 88 s.", "Together these used 4.1 vCPU-hours."]}}